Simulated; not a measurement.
{"formula": "Tl3La3HfSe8", "space_group": "R-3m", "property": "electric field gradients and quadrupole couplings", "method": {"name": "r²SCAN+rVV10", "program": "dft", "known_error": "In our tests on 74 crystals, 83 quadrupole couplings of various elements lay typically 10% from the measured ones, and within 25% four times in five, though small ones can be far off."}, "notes": ["The gradients are for atoms at rest. Vzz is the tensor's principal value of largest size. A coupling is the size of eQVzz/h, for the isotope's tabulated quadrupole moment Q (Stone, IAEA, INDC(NDS)-0833, 2021). A site's number counts its element's sites in the structure's order.", "Spin–orbit coupling is left out, which can move the gradients at and beside Tl and Hf. In our tests it moved some heavy elements' by next to nothing, and Bi's in Bi₂Se₃ by over half.", "We haven't compared a gradient at Tl with measurement, so the known error doesn't cover it.", "The remaining notes are on the crystal's structure and ground state.", "The gap in r²SCAN+rVV10 is typically 20 to 30% too narrow, by our tests."], "structure": {"cell": {"a": 8.53, "c": 23.013}, "sites": [["Tl", "9d", 0.5, 0, 0.5], ["La", "9e", 0.5, 0, 0], ["Hf", "3a", 0, 0, 0], ["Se", "6c", 0, 0, 0.261], ["Se", "18h", 0.1511, 0.8489, 0.0672]], "relaxed_in": "r²SCAN+rVV10", "starting_structure": "a calculated one from the Alexandria database"}, "values": {"sites": {"Tl": {"Vzz_1e21_V_per_m2": -6.38, "asymmetry": 0.34}, "La": {"Vzz_1e21_V_per_m2": 6.37, "asymmetry": 0.16, "Vzz_axis": "at 85° to its shortest bond (to Se)", "isotope": "139La", "quadrupole_coupling_size_MHz": 31.7, "highest_NQR_line_MHz": 6.78}, "Hf": {"Vzz_1e21_V_per_m2": -0.92, "asymmetry": 0.0, "isotope": "177Hf", "quadrupole_coupling_size_MHz": 75.1, "highest_NQR_line_MHz": 16.1}, "Se1": {"Vzz_1e21_V_per_m2": 4.22, "asymmetry": 0.0}, "Se2": {"Vzz_1e21_V_per_m2": -2.89, "asymmetry": 0.28}}}, "ground_state": {"method": "r²SCAN+rVV10", "program": "dft", "energy_above_hull_meV_per_atom": 48, "magnetic_order": "none"}, "run_times": {"this_property": ["r²SCAN+rVV10 single point with electric field gradients (15 atoms, 108 k-points): 80 s on 4 vCPUs (Intel Xeon)."]}}